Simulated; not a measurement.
{"formula": "MgTiN2", "space_group": "I4_1/amd", "property": "infrared spectrum", "method": {"name": "r²SCAN, from the harmonic vibrations at Γ and the Born charges", "program": "dft", "known_error": "In our tests of r²SCAN on 200 measured infrared and Raman lines of 41 crystals, half of the frequencies were within 1.6% and nine in ten within 7%, soft ones worst, but no intensity was compared with a measurement."}, "notes": ["Only a few kinds of bond are examined in naming a mode's motion, so it may also stretch others.", "The lines are at their harmonic, transverse frequencies, and a negative one is imaginary. Stability away from Γ wasn't calculated. Intensities are areas, averaged over directions and for a mole of the formula as it's written. A relative one has the largest as 100, and is null where symmetry forbids the line. Brackets give the direction of the field that is absorbed. Only the main shares of the kinetic energy are given."], "caution": "Some of these results are doubtful; see the notes after them.", "values": {"infrared_active_lines": 5, "strongest_line_cm-1": null}, "structure": {"origin_choice": 2, "cell": {"a": 4.238, "c": 8.628}, "sites": [["Mg", "4a", 0, 0.75, 0.125], ["Ti", "4b", 0, 0.25, 0.375], ["N", "8e", 0, 0.25, 0.1373]], "relaxed_in": "r²SCAN", "starting_structure": "a calculated one from the Alexandria database"}, "ground_state": {"method": "r²SCAN", "program": "dft", "energy_above_hull_meV_per_atom": 38, "magnetic_order": "none"}, "notes_on_the_results": {"notes": ["In r²SCAN the least direct gap is only 0.12 eV, under our limit of 0.3 eV, below which the response to a field may not be converged. So the spectrum's numbers are only as calculated, and the instability is unsure too. None but the number of lines counts as a value.", "By symmetry, the optical modes are A1g + 3B1g + 4Eg, seen in Raman spectra alone; 2A2u + 3Eu, seen in infrared spectra alone; and B2u, seen in neither.", "The mode at 162i cm⁻¹ would give the strongest line if its frequency were real.", "The Born charges, as means over directions and each element's atoms, are 1.93 for Mg, 6.47 for Ti and −4.20 for N. A line's dipole needn't follow from the mean Born charges, since their principal values run from −6.02 to −2.64 for N.", "An imaginary frequency means that in r²SCAN the crystal would distort along that vibration. Moving the atoms along the vibration at 162i cm⁻¹ would lower the space group to Ima2 or Fdd2, or further, depending on how its components are combined.", "The highest longitudinal wave lies at 714 cm⁻¹.", "The remaining notes are on the crystal's structure and ground state.", "The crystal lies 38 meV per atom above another structure of this formula, one from the Materials Project in space group R-3m.", "In r²SCAN, a gap as narrow as this crystal's is often half the real one, or less."]}, "run_times": {"this_property": ["r²SCAN DFPT Γ-point phonons, permittivity and Born charges with their ground state (8 atoms, 600 k-points, further k-points of its own for the field's response): 38 s on 16 vCPUs (AMD EPYC)."]}}